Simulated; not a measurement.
{"formula": "MnGa4", "space_group": "Im-3m", "property": "dilute substitutional solute", "of": {"solute": "Ba"}, "method": {"name": "r²SCAN supercell, relaxed in a fixed cell and corrected for its strain", "program": "dft", "known_error": "In pure non-magnetic metals, plain r²SCAN missed 22 measured heats of solution by 0.13 eV on average and up to 0.5, 32 changes of volume by 0.6 Å³ and up to 3.8, with transition metals' the worst, and 18 bindings with a vacancy by 0.07 eV and up to 0.2, and all three heats at saturation were 0.3 to 0.7 eV too high; no compound was checked; no magnet was checked in this functional."}, "notes": ["One atom of Ba took the place of one of Mn or Ga in an antiferromagnetic supercell of 60 atoms that repeats every 9.6 Å, and the atoms were relaxed in the fixed cell. Each of two unlike sites was calculated.", "The remaining notes are on the crystal's structure and ground state.", "r²SCAN can give a metal moments that are too large, or that the real one lacks, and can choose the wrong order."], "structure": {"cell": {"a": 5.569}, "sites": [["Mn", "2a", 0, 0, 0], ["Ga", "8c", 0.25, 0.25, 0.25]], "relaxed_in": "r²SCAN", "starting_structure": "a calculated one from the Materials Project"}, "values": {"replaces": "Mn", "heat_of_solution_from_its_element_eV": 1.55, "chemical_potential_of_the_replaced_atom_for_that_heat_from_its_element_eV": -0.7, "heat_of_solution_at_saturation_eV": 4.09, "change_of_volume_Å3_per_solute_atom": 34.2}, "ground_state": {"method": "r²SCAN", "program": "dft", "energy_above_hull_meV_per_atom": 0, "magnetic_order": "antiferromagnetic"}, "notes_on_the_results": {"notes": ["Its heat of solution on Mn is 1.55 eV, counted from bcc Ba (space group Im-3m). That is for the growth of the host that favours the solute most, with a chemical potential, counted from the element at 0 K, of −0.70 eV for Mn, in equilibrium with elemental Ga. The heat would be 2.09 eV on Ga, in the growth that favours each. So those differences needn't be site preferences. The Ba prefers the site of Mn to that of Ga by 0.62 eV where the host is grown poorest in Mn, and the site of Mn to that of Ga by 0.24 eV where it is poorest in Ga. At saturation the heat on Mn is 4.09 eV, with chemical potentials, counted from the elements at 0 K, of −2.24 eV for Ba and −0.39 eV for Mn, in equilibrium with solid BaGa₄ from the Materials Project. The higher the heat at saturation, the less dissolves.", "With the Ba on Mn, relaxing moves the nearest atoms: 8 Ga by between 0.06 Å inwards and 1.15 Å outwards. That counts only the distance from the site, and the whole move is up to 2.04 Å. The Ba ends 1.77 Å off the site, and as nearest neighbours has 12 Ga at 3.17 to 3.81 Å and 2 Mn at 3.57 Å. By the cell's stress and the host's bulk modulus, each atom of Ba would swell the crystal by 34.2 Å³, or 198% of a mean atom's volume. For the fixed cell's strain, 0.20 eV has been taken off its energy there. For a large misfit, larger cells changed the heats by up to 0.2 eV in our three tests, and may change them by more. One Ga lies 7.2 Å away, about as far as the supercell reaches, yet its bond to one Ga, which is 4.6 Å from the defect, goes from 2.78 to 2.89 Å. So the distortion may be that of the defect and its copies together, and a lone one's may differ. The Ba itself has next to no moment. The cell has a net moment of 2.37 μB.", "On Ga the Ba would change the volume by +25.0 Å³, and has 2 Mn at 2.58 Å and 6 Ga at 3.10 to 3.16 Å.", "No site between the atoms was calculated. Each cell was relaxed again after the Ba had been pushed 0.3 Å off its place, so that no symmetry could hold it. That lowered the cell's energy by 5.34 eV for the lone Ba on Mn, and the results above are for that form. That relaxation also gained 0.07 eV for the lone Ba on Ga, but a later run or check failed there, so the results above leave that out. A lower form may still have been missed. Zero-point motion and the entropy of vibrations are left out."]}, "run_times": {"this_property": ["Choice of a supercell: 3 s on 16 vCPUs (AMD EPYC).", "r²SCAN single point (10 atoms, 864 k-points, spin-polarised): 11 min on 4 vCPUs (Intel Xeon Platinum 8124M).", "r²SCAN single point, 6 runs (spin-polarised): from 84 s (10 atoms, 864 k-points) to 14 min (60 atoms, 144 k-points) on 16 vCPUs (AMD EPYC), summing to 47 min.", "r²SCAN relaxation in a fixed cell, 8 runs (60 atoms, 18 k-points, spin-polarised): from 77 s (5 steps) to 7.7 min (13 steps) on 16 vCPUs (AMD EPYC), summing to 29 min.", "Together these used 21 vCPU-hours.", "Its runs, timed or not, include those on the perfect crystal, but not any shared ones behind its elements' energies and its competing phases."]}}